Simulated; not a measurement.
{"formula": "Co2ZnAl", "space_group": "P4/mmm", "property": "relaxed structure and formation energy", "method": {"name": "r²SCAN", "program": "dft", "known_error": "On magnetic metals in our tests, it missed measured formation enthalpies by 0.08 eV per atom and volumes by 2% on average. Its competing phases and elements may have used any of our builds. Put on one zero, their energies agreed within 0.13 meV per atom in nine of ten, but about one magnetic run in fifty ended in another state."}, "notes": ["A learned potential took the relaxation's first steps, and DFT finished it. No distortion of lower symmetry was looked for, except any that an order of spins or orbitals brings, so the crystal may be unstable against one.", "The hull is built from a list of measured and predicted phases of these elements, in the same method. Most of those were relaxed by a learned potential and then loosely by DFT, which in a few left the potential's cell as it was.", "In our tests the cohesive energies of 22 transition metals missed by 0.4 eV per atom on average, and a compound carries its elements' errors in proportion.", "The states at the Fermi level are averaged over about 0.1 eV.", "The formation energy is relative to ferromagnetic fcc Co (lower in r²SCAN than its usual form), hcp Zn and fcc Al.", "r²SCAN puts the magnetic metals Cr, Fe and Co too low in energy beside many of their compounds, so one that has been made can seem unstable, most of all where that element is among its competing phases. In our tests, the formation energies of CoSb, Co₂P, Zr₂Co, HfCo₂, FeGe, FeSi and Cr₃Si lay about 0.1 to 0.2 eV per atom above measured ones, but those of Pt's alloys with Cr or Fe (CrPt₃, FePt, FePt₃ and Fe₃Pt) lay about as far below.", "r²SCAN can give a metal moments that are too large, or that the real one lacks, and can choose the wrong order."], "values": {"formation_energy_eV_per_atom": -0.209, "energy_above_hull_meV_per_atom": 88, "cohesive_energy_eV_per_atom": 3.84, "band_gap_eV": 0.0, "states_at_fermi_level_per_eV_per_atom": 0.44, "unenhanced_sommerfeld_coefficient_mJ_per_K2_per_mol_of_atoms": 1.04, "density_g_per_cm3": 7.57, "volume_Å3_per_atom": 11.52, "magnetic_order": "antiferromagnetic", "kind_of_order_is_decided_in_this_method": true, "net_moment_μB_per_formula_unit": 0.0, "dimensions_of_bonding": 3, "is_polar": false, "nearest_neighbours_Å": {"Co–Al": 2.45, "Co–Zn": 2.48}, "neighbours": {"Co": "4 Al at 2.45 Å, 4 Zn at 2.48 Å and 6 Co (5 at 2.83 and 1 at 2.91 Å)", "Zn": "8 Co at 2.48 Å, 4 Zn at 2.83 Å and 2 Al at 2.87 Å", "Al": "8 Co at 2.45 Å, 4 Al at 2.83 Å and 2 Zn at 2.87 Å"}, "lowest_mixture_of_other_formulas": [{"formula": "CoAl", "space_group": "Pm-3m", "share_of_atoms": 0.5, "formation_energy_eV_per_atom": -0.537, "structure_is_from": "the Materials Project"}, {"formula": "Co2Zn3", "space_group": "P4_132", "share_of_atoms": 0.417, "formation_energy_eV_per_atom": -0.069, "structure_is_from": "our own calculations"}, {"formula": "Co", "share_of_atoms": 0.083}], "energy_above_that_mixture_meV_per_atom": 88}, "structure": {"cell": {"a": 2.834, "c": 5.736}, "sites": [["Co", "2g", 0, 0, 0.2533], ["Zn", "1c", 0.5, 0.5, 0], ["Al", "1d", 0.5, 0.5, 0.5]], "relaxed_in": "r²SCAN", "before_relaxation": {"source": "a calculated one from the Alexandria database", "space_group": "P4/mmm", "cell": {"a": 2.858, "c": 5.744}, "sites": [["Co", "2g", 0, 0, 0.2553], ["Zn", "1c", 0.5, 0.5, 0], ["Al", "1d", 0.5, 0.5, 0.5]]}}, "notes_on_the_results": {"notes": ["Another structure of this formula, one built by analogy with a form of Rh₂ZnAl, in space group Fm-3m, lies 8 meV per atom above the crystal."]}, "run_times": {"relaxation_and_ground_state": ["The learned potential PET-OMat, first guess at the structure, which DFT may not use (4 atoms): 8 s on 4 vCPUs (AMD EPYC).", "r²SCAN single point, 18 runs: from 5 s (4 atoms, 968 k-points, light settings) to 13 s (8 atoms, 500 k-points, spin-polarised, light settings) on 4 vCPUs (AMD EPYC), summing to 2.7 min.", "r²SCAN single point (8 atoms, 2,304 k-points, spin-polarised): 12 s on 16 vCPUs (AMD EPYC).", "r²SCAN relaxation, 2 runs (4 atoms, 810 k-points): 7 s (6 steps) and 13 s (9 steps) on 4 vCPUs (AMD EPYC).", "r²SCAN relaxation, 3 runs: from 10 s (8 atoms, 400 k-points, spin-polarised, 5 steps) to 15 s (4 atoms, 4,608 k-points, 7 steps) on 16 vCPUs, summing to 38 s.", "r²SCAN single point with band energies (8 atoms, 2,304 k-points, bands at 187 k-points, spin-polarised): 15 s on 16 vCPUs (AMD EPYC).", "Together these used 30 vCPU-minutes."]}}